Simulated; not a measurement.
{"formula": "Sc2TiGa9", "space_group": "P4/mmm", "property": "Bader charges", "method": {"name": "r²SCAN, with Bader's analysis of the density", "program": "our DFT code", "known_error": "In our tests on over 100 crystals, our DFT code's and VASP's mean charges of an element differed by 0.01 e in the median, and by about 0.3 e at most, in perchlorates, where our DFT code's match a calculation with all the electrons."}, "notes": ["Sites are numbered by element in the order of the structure's list, and are given only where an element's atoms differ by 0.05 e or more.", "A Bader charge is not an oxidation state: in a salt it's usually smaller, and in an alloy it also counts how the atoms share the space.", "Our own script averages the atoms' charges, and gives any maximum of the density on a bond between two like atoms of a non-metal or metalloid to those atoms.", "Electrons between the atoms, as in an electride, count as an atom's unless the density has a maximum there."], "structure": {"cell": {"a": 4.037, "c": 12.076}, "sites": [["Sc", "2g", 0, 0, 0.3288], ["Ti", "1a", 0, 0, 0], ["Ga", "1c", 0.5, 0.5, 0], ["Ga", "2e", 0, 0.5, 0.5], ["Ga", "2h", 0.5, 0.5, 0.3315], ["Ga", "4i", 0, 0.5, 0.1606]], "relaxed_in": "r²SCAN", "starting_structure": "a calculated one from the Alexandria database"}, "values": {"mean_charges_e": {"Sc": 1.39, "Ti": 1.19, "Ga": -0.44}, "charges_of_unlike_sites_e": {"Ga1": -0.38, "Ga2": -0.45, "Ga3": -0.47, "Ga4": -0.44}, "mean_basin_volumes_Å3": {"Sc": 11.1, "Ti": 11.4, "Ga": 18.1}}, "ground_state": {"method": "r²SCAN", "program": "our DFT code", "energy_above_hull_meV_per_atom": 20, "magnetic_order": "none"}, "run_times": {"this_property": ["Our DFT code, r²SCAN single point with Bader charges (12 atoms, 432 k-points): 27 s on 4 vCPUs (AMD EPYC)."]}}